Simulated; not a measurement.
{"formula": "Y8Si3Te3Se", "space_group": "R-3m", "property": "optical response and colour of a metal", "method": {"name": "r²SCAN+rVV10", "program": "dft", "known_error": "In our tests on 21 metals, its reflectance near 633 nm missed the measured one by 4 percentage points in the median, but by 19 to 28 in copper, TiN and AuAl₂, and in an earlier test by 38 in VN."}, "notes": ["The spectrum is that of independent particles, without local fields or spin–orbit coupling. The free electrons' damping isn't calculated, but taken as 0.1 eV. The transitions between bands are smeared by 0.1 eV, and their lifetimes, which would smooth peaks and dips, are left out.", "A reflectance is a flat surface's at normal incidence, and the colour is that of its mirror reflection in daylight. They and ε are means over polarisations. The film is free-standing and has that mean ε, and the sunlight is AM1.5G. The sphere is far smaller than the wavelength, and a value for a range is a mean over photon energy.", "The lowest plasmon is taken as the first energy at which ε₁ rises through zero with an ε₂ under 2, or under 5 if that zero is sharp. The strongest peak of energy loss can lie far higher. Over 8 eV ε₁ often grazes zero, so the plasmon can be many eV wide, and another zero could have counted. Its energy hasn't been tested against measurement."], "values": {"unscreened_plasma_energy_of_free_electrons_eV": 2.35, "least_unscreened_plasma_energy_over_polarisations_eV": 2.01, "polarisation_of_plasmon_and_onset": "across c", "lowest_plasmon_eV": 15.14, "interband_onset_eV": null, "reflectance_percent": {"450 nm": 33, "550 nm": 35, "633 nm": 41, "650 nm": 41}, "permittivity_at_633_nm": {"ε1": 4.3, "ε2": 12}, "interband_ε2": {"0.5 eV": 38, "0.75 eV": 13, "1 eV": 11, "1.25 eV": 9.4, "1.5 eV": 11, "2 eV": 12, "3 eV": 7.5, "5 eV": 8.1}, "colour_CIELAB": {"L*": 67, "a*": 3, "b*": 4, "C*": 5}, "sunlight_absorbed_by_an_opaque_piece_percent": 60, "daylight_through_a_10_nm_film_percent": 41, "width_of_hyperbolic_range_eV": 0.0, "absorption_of_a_small_sphere_in_water_um2_per_um3": {"400 to 700 nm": 17, "700 to 1350 nm": 7.4}, "mean_interband_ε2_from_800_to_2500_nm": 14}, "structure": {"cell": {"a": 8.351, "c": 20.799}, "sites": [["Y", "6c", 0, 0, 0.2397], ["Y", "18h", 0.16, 0.84, 0.0914], ["Si", "9d", 0.5, 0, 0.5], ["Te", "9e", 0.5, 0, 0], ["Se", "3b", 0, 0, 0.5]], "relaxed_in": "r²SCAN+rVV10", "starting_structure": "a calculated one from the Alexandria database"}, "ground_state": {"method": "r²SCAN+rVV10", "program": "dft", "energy_above_hull_meV_per_atom": 72, "magnetic_order": "none"}, "notes_on_the_results": {"notes": ["The free electrons' plasma energy is 2.35 eV (2.5 across c and 2.0 along c). The plasmon is given for light polarised across c, where the crystal conducts best. That polarisation's ε₁ first rises through zero at 0.87 eV, but with an ε₂ of 13 that is too damped to count as a plasmon. The lowest zero that is sharp, or has little loss, is the plasmon at 15.14 eV.", "Up to 8 eV, the mean ε₂ of the transitions between bands has local peaks of 39 at 0.4 eV, 12 at 1.9 eV and 8.8 at 4.8 eV. For light polarised across c, the ε₂ of the transitions between bands is already over 1 at 0.3 eV, the lowest energy that is looked at, so no onset is given. A clear window, in which it stays under 1 just above the plasmon, is looked for only where the plasmon lies under 5 eV.", "The absorption of a small sphere of it in water has no strong, clear peak between 0.5 and 5 eV, but rises to 49 μm² per μm³ by 5 eV. The sphere's plasmon needs ε₁ near −3.5 and a small ε₂.", "From 5.57 eV to 6.06 eV, ε₁ is negative for one polarisation and positive for another, and that is the widest of several such stretches. But to count as hyperbolic it has to be larger in size than ε₂ in both, and no such range is 0.05 eV wide. Within that stretch it comes nearest at 5.81 eV, where ε is −1.1 + 6.9i across c and 1.0 + 6.7i along c."]}, "run_times": {"this_property": ["r²SCAN+rVV10 single point with independent-particle optics (15 atoms, 196 k-points, 238 bands, k·p interpolation between the k-points): 57 s on 16 vCPUs (AMD EPYC)."]}}